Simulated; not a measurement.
{"formula": "SrEuAu2Sb2", "space_group": "P-3m1", "property": "magnetic ground state among collinear orders", "method": {"name": "r²SCAN+rVV10", "program": "dft", "known_error": "On compounds whose moments are Eu's in our tests, it told rightly whether a magnet has a net moment or is an antiferromagnet in 40 of 65, gave a net moment to 25 of the 51 antiferromagnets, and gave moments to all 6 that have no magnetic order. Its competing phases and elements may have used any of our builds. Put on one zero, their energies agreed within 0.13 meV per atom in nine of ten, but about one magnetic run in fifty ended in another state."}, "notes": ["The moments are spins alone, and a site's is that within a sphere whose radius is about 0.4 of its atom's shortest bond.", "The values with spin–orbit coupling rest on a further run, with no atom moved and the spins started along c. All the others leave it out.", "The polarisation is averaged over about 0.1 eV.", "r²SCAN can make the volume of a compound of divalent Eu 5% too small."], "caution": "Some of these results are doubtful; see the notes after them.", "values": {"magnetic_order": "ferromagnetic", "kind_of_order_is_decided_in_this_method": false, "net_moment_μB_per_formula_unit": 6.99, "magnetisation_T": 0.5, "site_moments_μB": {"Eu": 6.88}, "spin_polarisation_at_fermi_level_percent": 73, "with_spin_orbit": {"sizes_of_spin_moments_μB": {"Eu": 6.84}, "net_spin_moment_μB_per_formula_unit": 6.96}, "without_it_on_the_same_k_points": {"sizes_of_spin_moments_μB": {"Eu": 6.88}, "net_spin_moment_μB_per_formula_unit": 7.01}, "list_of_orders": [{"order": "parallel spins", "energy_meV_per_magnetic_atom": 0}, {"order": "spins opposed in none of the Eu–Eu pairs at 4.69 Å and all at 8.51 Å", "energy_meV_per_magnetic_atom": 0.2}, {"order": "spins opposed in 2/3 of the Eu–Eu pairs at 4.69 Å and none at 8.51 Å", "energy_meV_per_magnetic_atom": 7.7}, {"order": "spins opposed in 2/3 of the Eu–Eu pairs at 4.69 Å and all at 8.51 Å", "energy_meV_per_magnetic_atom": 8.1}]}, "structure": {"cell": {"a": 4.687, "c": 8.514}, "sites": [["Sr", "1a", 0, 0, 0], ["Eu", "1b", 0, 0, 0.5], ["Au", "2d", "1/3", "2/3", 0.2634], ["Sb", "2d", "1/3", "2/3", 0.7461]], "relaxed_in": "r²SCAN+rVV10", "starting_structure": "a calculated one from the Open Quantum Materials Database"}, "ground_state": {"method": "r²SCAN+rVV10", "program": "dft", "energy_above_hull_meV_per_atom": 1}, "notes_on_the_results": {"notes": ["By their coarse meshes of k-points, the list's energies can be several meV off.", "The magnetic order is undecided, since the lowest states are too close to rank with confidence. One of them has opposed spins and no net moment, and the values are for another.", "This is the lowest state found from four collinear starts. The list's distances and energies, per Eu, are from rougher runs with fewer k-points, on the structure relaxed from parallel spins. With the full k-points, and relaxed only where that promised a gain, the best other state lies 1.0 meV per Eu higher.", "r²SCAN puts europium's filled 4f states too high, which often closes a gap, and then makes its magnetic order and spin polarisation unreliable. In that functional the crystal's electrons nearly fill whole bands, so the real one may well be a semiconductor.", "Spin–orbit coupling takes the ground state's density of states at the Fermi level from 0.11 to 0.14 per eV per atom.", "r²SCAN+rVV10 can choose the wrong magnetic order in a metal."]}}